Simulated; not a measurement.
{"formula": "VFe6Si", "space_group": "P4/mmm", "property": "magnetocrystalline anisotropy and orbital moments", "method": {"name": "r²SCAN with spin–orbit coupling, in the projected form, by second variation, summed by tetrahedra, without the spins' canting", "program": "dft", "known_error": "On 20 ferromagnetic metals in our tests, given their measured structures and orders, it had the measured easy direction for 16 and the anisotropy constant within a factor of two for 10, but another order can reverse its sign. r²SCAN has no unique form for spins that can tilt. On 60 random magnets with small cells, in the DFT code but with smearing, older PAW data and coarser k-meshes, the spin–orbit part in its multicollinear form, which we trust less, differed from the projected form's by a median of 21%, and had the other sign for 6."}, "notes": ["The anisotropy is for 0 K, and includes the dipolar energy. We haven't tested the orbital moments against measurements.", "The remaining notes are on the crystal's structure and ground state.", "r²SCAN puts the magnetic metals Cr, Fe and Co too low in energy beside many of their compounds, so one that has been made can seem unstable, most of all where that element is among its competing phases.", "r²SCAN can give a metal moments that are too large, or that the real one lacks, and can choose the wrong order."], "structure": {"cell": {"a": 4.012, "c": 5.752}, "sites": [["V", "1a", 0, 0, 0], ["Fe", "1b", 0, 0, 0.5], ["Fe", "1c", 0.5, 0.5, 0], ["Fe", "4i", 0, 0.5, 0.2508], ["Si", "1d", 0.5, 0.5, 0.5]], "relaxed_in": "r²SCAN", "starting_structure": "a calculated one from the Open Quantum Materials Database"}, "values": {"anisotropy_constant_MJ_per_m3": -0.31, "anisotropy_energy_meV_per_magnetic_atom": -0.025, "easy_plane_at_right_angles_to": "c", "direction_is_clear_of_the_k_point_error": true, "field_that_turns_it_out_of_the_plane_T": 0.52, "spin_magnetisation_T": 1.49, "orbital_moments_μB": {"spins along c": {"V": -0.024, "Fe1": 0.044, "Fe2": 0.045, "Fe3": 0.059, "Si": -0.002}, "spins along a": {"V": -0.026, "Fe1": 0.047, "Fe2": 0.043, "Fe3": 0.06, "Si": -0.003}}}, "ground_state": {"method": "r²SCAN", "program": "dft", "energy_above_hull_meV_per_atom": 39, "magnetic_order": "ferrimagnetic"}, "notes_on_the_results": {"notes": ["In the calculated order, spins are opposed in all of the Fe3–V pairs at 2.47 Å and in all of the Fe2–V pairs at 2.84 Å. An element's sites are numbered as they come in the structure. The real crystal's pattern can be another.", "Spin–orbit coupling is added to the collinear state by second variation. In r²SCAN the spin moments within atomic spheres are V −1.55, Fe1 2.74, Fe2 2.49, Fe3 2.32, Si −0.11 μB. The magnetic atoms are taken to be those of V, Fe1, Fe2 and Fe3.", "The spins lie in the plane at right angles to c. Along c they cost 0.0253 meV per magnetic atom more, so K = −0.306 MJ/m³, to within about 0.033 from the k-points and how they are summed.", "In meV per magnetic atom, the energy along a less that along c is made of −0.0206 from spin–orbit coupling in second variation with smearing, −0.0032 from removing the smearing and −0.0015 from the dipolar fields between the atoms (without a sample's shape). Half the change in each element's spin–orbit energy is V +0.0010, Fe −0.0208, Si +0.0005. That splits what two elements cause together equally between them, and would add up to the first part if second order were exact.", "Orbital moments are means over a site's atoms, projected on orthogonalised (Löwdin) atomic orbitals, in second variation, and positive where parallel to the atom's spin.", "As a magnet it has no easy axis, and so no magnetic hardness.", "The dipolar part is summed over the spin density of the run without spin–orbit coupling. It leaves out each atom's field on itself, taking an atom to be all the points that lie nearest to it. With touching spheres as the atoms, it would be −0.0014 meV per magnetic atom, in place of −0.0015.", "In its projected form, r²SCAN sees the spin density only along the direction that is being tested, so a tilt of the spins away from that direction has no exchange field. Symmetry lets the spins cant when they lie along some of these directions. The projected form leaves out the energy of that canting, which can exceed the whole anisotropy, and reverse its sign.", "The finest k-mesh has 4,536 points. The directions' energies are summed on it by tetrahedra, which have no smearing but converge more slowly with the k-mesh. The density, the spin and orbital moments and the elements' shares have a Gaussian smearing of 0.1 eV. The PAW data and the cutoff, of 561 eV, are the defaults of the DFT code."]}, "run_times": {"this_property": ["r²SCAN single point (8 atoms, 567 k-points, spin-polarised): 31 s on 4 vCPUs (Intel Xeon).", "NumPy and SciPy, dipolar sum over the spin density: 5 s on 4 vCPUs (Intel Xeon).", "r²SCAN single point with force-theorem magnetic anisotropy, continued from the converged state (8 atoms, 567 k-points, 4,536-point k-mesh for the non-self-consistent bands, spin-polarised): 6.1 min on 4 vCPUs (Intel Xeon).", "Together these used 27 vCPU-minutes."]}}